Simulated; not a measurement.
{"formula": "Sr3Pd2Ga3", "space_group": "Cmcm", "property": "electric field gradients and quadrupole couplings", "method": {"name": "r²SCAN", "program": "our DFT code", "known_error": "In our tests on 74 crystals, 83 quadrupole couplings of various elements lay typically 10% from the measured ones, and within 25% four times in five, though small ones can be far off."}, "notes": ["The gradients are for atoms at rest. Vzz is the tensor's principal value of largest size. A coupling is the size of eQVzz/h, for the isotope's tabulated quadrupole moment Q (Stone, IAEA, INDC(NDS)-0833, 2021). A site's number counts its element's sites in the structure's order.", "The gradient at Pd is what is left of large parts that cancel. In our repeats of gradients over 0.3 × 10²¹ V/m² that passed our other checks, our DFT code's and VASP's sizes differed by over a quarter at 3 of 36 sites of Pd and 12 of 55 of Pt."], "caution": "Some of these results are doubtful; see the notes after them.", "structure": {"cell": {"a": 4.302, "b": 11.508, "c": 16.215}, "sites": [["Sr", "4c", 0, 0.1489, 0.25], ["Sr", "8f", 0, 0.4435, 0.1052], ["Pd", "8f", 0, 0.2679, 0.6094], ["Ga", "4c", 0, 0.8519, 0.25], ["Ga", "8f", 0, 0.1697, 0.0374]], "relaxed_in": "r²SCAN", "starting_structure": "a calculated one from the Alexandria database"}, "values": {"sites": {"Sr1": {"Vzz_1e21_V_per_m2": 2.53, "asymmetry": 0.43, "isotope": "87Sr", "quadrupole_coupling_size_MHz": 18.6, "highest_NQR_line_MHz": 3.06}, "Sr2": {"Vzz_1e21_V_per_m2": 4.15, "asymmetry": 0.65, "isotope": "87Sr", "quadrupole_coupling_size_MHz": 30.6, "highest_NQR_line_MHz": 4.92}, "Pd": {"Vzz_1e21_V_per_m2": -6.65, "asymmetry": 0.6, "isotope": "105Pd", "quadrupole_coupling_size_MHz": 106, "highest_NQR_line_MHz": 30.0}, "Ga1": {"Vzz_1e21_V_per_m2": 8.59, "asymmetry": 0.26, "Vzz_axis": "along a", "isotope": "69Ga", "quadrupole_coupling_size_MHz": 35.5, "highest_NQR_line_MHz": 18.0}, "Ga2": {"Vzz_1e21_V_per_m2": 4.15, "asymmetry": 0.46, "Vzz_axis": "at 68° to its shortest bond (to Pd)", "isotope": "69Ga", "quadrupole_coupling_size_MHz": 17.1, "highest_NQR_line_MHz": 8.87}}}, "ground_state": {"method": "r²SCAN", "program": "our DFT code", "energy_above_hull_meV_per_atom": 40, "magnetic_order": "none"}, "notes_on_the_results": {"notes": ["By Löwdin's projections, Ga1's p orbital along the axis of Vzz holds 0.66 electrons, and the two across it 0.86 each on average; Ga2's p orbital along the axis of Vzz holds 0.69 electrons, and the two across it 0.72 each on average. These counts move charge from anions to cations, so they compare only between sites with like neighbours, and to about 0.03 electron. In our tests an imbalance of under 0.2 electron followed the gradient poorly.", "At Sr1, Sr2 and Pd, a coarser mesh of k-points may change the gradient by up to a quarter, or by 0.04 × 10²¹ V/m² where it is small."]}, "run_times": {"this_property": ["Our DFT code, r²SCAN single point with electric field gradients, 2 runs (16 atoms): 18 s (288 k-points) and 24 s (480 k-points) on 16 vCPUs (AMD EPYC).", "Our DFT code, r²SCAN single point (16 atoms, 288 k-points): 26 s on 16 vCPUs (AMD EPYC).", "Together these used 18 vCPU-minutes."]}}